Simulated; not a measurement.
{"film": "amorphous In–Sn–Zn oxide (In:Sn:Zn = 3:1:2)", "defect": "an oxygen vacancy", "series": "Oxygen vacancies in amorphous In–Sn–Zn oxide (In:Sn:Zn = 3:1:2), from site to site", "method": "Plane-wave PAW DFT in our DFT code, at the one k-point (¼, ¼, ¼) and at the film's own fixed lattice. r²SCAN found the structures, with the middle of a smooth cutoff at 330 eV in the searches and then at 540 eV. HSE06, DD-PBE0 and HISS are single points at those structures, at 510 eV. DD-PBE0 has 1/ε∞ = 0.251 of exact exchange, by the film's calculated ε∞, and HISS is a double range-separated hybrid. An even number of electrons was relaxed without spin, and then tested for a lower magnetic state in r²SCAN, but in the hybrids only at saddles with a narrow gap. \"HSE06, relaxed\" is no single point, but has each structure converged again in HSE06. At each charge DFT relaxed starting structures about the site, and for a full shell that stayed there a learned potential proposed more. The lowest form at the site was taken, which needn't be the lowest in the cell. Where hops were searched, it then settled, step by step, into any lower minimum that it reaches with its electrons kept, either over less than 0.2 eV or, if that minimum is no hop away, by a way no higher than its lowest hop. Values are for the settled form unless they say otherwise. A vacancy lies at that O site of the perfect film which is left over when all O are matched to those by the least movement, so it can move while trapped electrons stay on some of the same metals. An ionised one often settles at another site, and its main level then includes that move. Annealing, which wasn't done, would let an ionised one find lower sites and the glass close up further about it, and so raise its levels. Where no other start held two electrons, some moved metals or an O by 1 to 3 Å to make room for them, and how fast such a form arises is unknown. A formation energy has the Fermi level at the conduction edge, counts O from ½O₂ and H from ½H₂ at rest, and has Kumagai and Oba's correction for a charge's images. A level (q/q′) is the Fermi level at which those charges tie. Levels are counted from the same method's conduction edge in the perfect cell, with its atoms at rest, so a negative one is in the gap and a positive one in the band. That edge is at Γ, from a 2×2×2 mesh. Electrons that spread over more than a quarter of the atoms are the band's, and give no value. Atoms' shares and charges, lengths and harmonic wavenumbers are r²SCAN's. A free energy adds the ideal gas and three modes for each atom that comes or goes, and no other change in the film's vibrations or edges. To see whether the glass itself had relaxed, each full shell's form was undone, with any missing O put back in the best of up to 25 holes. A form one hop away wasn't, and may include such a gain. It's the end of one of the lowest few hops, and others may end lower. A metal counts as bonded to O and to H within 2.65 and 2.45 Å for In, 2.6 and 2.35 Å for Sn and 2.5 and 2.25 Å for Zn. A bond to O is broken or made if it passes that by 0.15 Å on both sides. Coordinates are in Å from the O, the vacant site, the H or the middle of two H.", "film's_making": "The film is modelled by 6 cubic and periodic cells of 145 atoms, with no surface and no hydrogen of their own. They're fully oxidised (In at +3, Sn at +4, Zn at +2), so no cation dopes them, and they have no carriers. A learned potential cooled each from a melt, at 30 K/ps from 1,900 to 700 K, at no pressure. Its cations began mixed at random, and cells so small can't show whether they would separate. r²SCAN relaxed the cells to zero pressure, though a cube keeps a shear stress, mostly of 1 to 2 GPa, and aged them: it put a vacancy (neutral, and +2) or a proton at each O, or a hydride beside each metal atom, relaxed, undid that and relaxed again, and kept forms that were over 0.04 eV lower with no O–O or metal–metal bond. A wider search can still find lower ones. A sputtered or ALD film isn't made so, and its structure may differ.", "known_errors": "A random sample of defects was repeated, across some tens of amorphous oxides of In or Sn with various other cations. At the same structures, 34 r²SCAN levels differed in VASP by 0.03 eV, and 70 formation energies by 0.05 (root mean squares; 2 and 4% of the gap). From each method's conduction edge, 136 levels lay on average 0.53 eV higher in r²SCAN than in the RPA with G₀W₀'s edge, and 0.38 higher in HSE06 (20 and 14% of G₀W₀'s gap). DD-PBE0's and HISS's differed from the RPA's by 2 and 4% of it (root mean squares), though their gaps are 19 and 23% wider. None of those was a one-electron level, or that of a hydroxyl's own search. The following tests are of the same methods in amorphous In–Ga–Zn oxides, and not in this film. At 34 sites r²SCAN's search was repeated with twice the effort and another seed. Of their 60 forms, 49 kept their energy within 0.05 eV. Seven came out lower, by up to 0.4 eV (about 30% of r²SCAN's gap), and four higher, by up to 0.75. Forms in five compositions were relaxed again in cells eight times as large, in r²SCAN at the lower cutoff and with no new search. Some bare vacancies then gave their electrons to the band, and fell by 0.4 to 1.5 eV (30% of r²SCAN's gap or more), so the small cell can hold forms that a film wouldn't. They were all three neutral ones whose filled level lay within 0.3 eV of the conduction edge, three of 13 from there to 0.7, and seven of nine at +1 within 0.6, but none of 13 deeper forms. With electrons kept at the defect, 39 levels moved by 0.05 eV (root mean square; 4% of that gap), and 81 formation energies by 0.06, but 20 others, in which more than five atoms move over 0.5 Å, by 0.18 (15%). Where the ionised vacancy barely stays at its site, how far it settles depends on the search. ", "lab_check": "Nothing that this method gives for defects in this film has been checked against measurements. Against six measured amorphous oxides with Sn or Mg, HSE06's gaps were on average 31% too narrow, and HISS's and DD-PBE0's 12 and 15% off (root mean squares). What follows is of the same method in oxides of In, Ga and Zn alone. We found no measured thermodynamic level or formation energy of this defect in an amorphous film, so those and their trends with composition are unchecked. In crystalline ZnO, each method makes the vacancy deep, with no stable +1 charge, as is observed. Its filled level's depth there was 32% (1.0 eV) less than its absorption peak's energy in HSE06, which misses our bar of 0.8 eV, and 9 to 11% less in DD-PBE0 and HISS. With no bar set, 53 neutral vacancies' filled levels in amorphous InGaZnO₄ were compared with the mean optical depths of states in two sorts of transistor, which were put down to vacancies only by comparison with DFT. On average HSE06's were 17 and 31% too shallow, DD-PBE0's 36 and 13% too deep, and HISS's within 15%. HSE06's gap of amorphous InGaZnO₄ is 21% under measured ones, and DD-PBE0's and HISS's are 8 to 9% over.", "cell": {"atoms": "In30 Sn10 Zn20 O85", "side_Å": 12.25, "film's_density_g/cm³": 6.55}, "site": "cell 4, site 62 (In3Sn), an O that was chosen at random, apart from its cell's others", "that_O_in_the_perfect_film": {"its_metals_(and_how_many_O_each_has)": "In at 2.09 Å (5 O), Sn at 2.09 Å (6 O), In at 2.15 Å (6 O), In at 2.23 Å (6 O)", "Bader_charge_e": -1.28, "electron's_potential_energy_over_the_mean_at_O_eV": -0.11, "atoms_within_3.5_Å_xyz": "O 0.00 0.00 0.00; In -1.93 -0.05 0.79; Sn -0.32 1.58 -1.34; In 1.75 0.29 1.22; In 0.88 -1.57 -1.32; O 1.84 1.78 -0.66; O 0.67 0.20 -2.57; O -1.56 2.23 0.30; O -2.02 0.52 -1.80; O 0.17 -2.64 0.82; O 2.55 -1.24 -0.09; O -0.94 -0.34 2.68; O 1.14 2.11 2.10; O -2.73 -1.80 -0.11; O -0.77 -2.75 -1.84; O 1.67 -1.41 2.67"}, "cell's_gap_eV": {"r²SCAN": 1.01, "HSE06": 2.08, "DD-PBE0": 2.78, "HISS": 2.96, "HSE06, relaxed": 2.17}, "calculated_static_permittivity_in_the_correction": 14.7, "charges": [{"charge": "+2", "starting_structures": "28, of which 5 went to another place or bonding", "has_settled_at_another_O_site": {"its_metals_(and_how_many_O_each_has)": "Sn at 2.04 Å (6 O), In at 2.13 Å (6 O), Zn at 2.14 Å (5 O), In at 2.50 Å (6 O)", "Bader_charge_e": -1.29, "electron's_potential_energy_over_the_mean_at_O_eV": 0.46}, "from_the_chosen_site_Å": 2.77, "film's_change": {"furthest_move": "O by 2.77 Å", "move_over_0.5_Å": "4 O, 1 Zn and 3 In", "bonds_broken": "4 In–O, 1 Sn–O and 2 Zn–O", "bonds_made": "4 In–O, 1 Sn–O and 1 Zn–O"}, "atoms_within_3.5_Å_xyz": "O 1.10 1.15 1.22; O -1.36 -1.04 1.23; In -1.75 -0.94 -0.95; Zn 2.21 -0.05 0.30; Sn -0.29 0.33 2.30; O -0.75 0.07 -2.49; O 1.76 -1.92 0.44; O -0.22 2.64 -0.89; O 2.42 1.39 -1.02; In 1.02 1.20 -2.53; O -0.42 -2.54 -1.56; O -2.81 0.94 -0.92; In -2.03 2.65 0.13; O -1.07 2.45 2.06; In 1.59 3.01 0.20; O 1.11 -0.85 3.14; Zn 0.65 -3.38 -0.04", "formation_energy_eV": {"r²SCAN": 1.48, "HSE06": 1.47, "DD-PBE0": 2.11, "HISS": 2.44, "HSE06, relaxed": 1.55}, "of_which_the_images'_correction_in_r²SCAN_eV": 0.4, "a_lower_form_one_hop_away": {"hop": "the vacancy moves", "barrier_in_r²SCAN_eV": 0.21, "formation_energy_eV": {"r²SCAN": 1.19, "HSE06": 1.24, "DD-PBE0": 1.87, "HISS": 2.3, "HSE06, relaxed": 1.32}}, "formation_energy_at_the_chosen_site,_before_it_settles_eV": {"r²SCAN": 2.4, "HSE06": 2.57, "DD-PBE0": 3.2, "HISS": 3.86, "HSE06, relaxed": 2.63}}, {"charge": "+1", "starting_structures": "4, of which 4 gave electrons to the conduction band", "no_form": "r²SCAN found none here, and the hybrids weren't tried."}, {"charge": "0", "starting_structures": "81, of which 60 gave electrons to the conduction band and 5 went to another place or bonding", "trapped_electrons": {"of_the_highest_filled_level": "Sn with 4 O has 23% (and gains 0.81 e)"}, "film's_change": {"furthest_move": "O by 1.14 Å", "move_over_0.5_Å": "2 O, 2 Zn and 3 In", "bonds_broken": "2 In–O, 1 Sn–O and 2 Zn–O", "bonds_made": "4 In–O and 1 Zn–O"}, "atoms_within_3.5_Å_xyz": "O -0.41 -1.75 0.94; In -1.91 -0.17 1.03; Sn -0.41 1.84 -1.19; In 1.96 0.23 1.17; O 0.78 0.37 -2.28; In 1.25 -1.60 -1.78; O -1.73 2.01 0.53; O 2.45 -1.38 -0.12; O -1.82 0.66 -2.21; O -0.82 -0.03 2.92; O 1.22 2.02 1.98; O -0.58 -2.60 -1.81; O -2.78 -1.66 -0.32; O 2.90 1.54 -0.37; O 1.72 -1.57 2.54", "trapped_electrons'_Kohn–Sham_level_eV": {"r²SCAN": 0.02, "HSE06": -0.36, "DD-PBE0": -0.97, "HISS": -0.67, "HSE06, relaxed": -0.59}, "formation_energy_eV": {"r²SCAN": 3.43, "HSE06": 3.28, "DD-PBE0": 3.32, "HISS": 3.98, "HSE06, relaxed": 3.25}}], "level_(+2/0)_from_the_conduction_edge_eV": {"r²SCAN": 0.98, "HSE06": 0.9, "DD-PBE0": 0.61, "HISS": 0.77, "HSE06, relaxed": 0.85}, "that_level_with_the_lower_forms_one_hop_away_eV": {"r²SCAN": 1.12, "HSE06": 1.02, "DD-PBE0": 0.72, "HISS": 0.84, "HSE06, relaxed": 0.96}, "stable_charge_at_the_conduction_edge,_before_any_hop": {"r²SCAN": "+2", "HSE06": "+2", "DD-PBE0": "+2", "HISS": "+2", "HSE06, relaxed": "+2"}, "those_methods_agree_on_it": true, "levels_with_every_charge_at_the_chosen_site_eV": {"(+2/0)": {"r²SCAN": 0.51, "HSE06": 0.36, "DD-PBE0": 0.06, "HISS": 0.06, "HSE06, relaxed": 0.31}}, "notes": ["At charge +2, the film doesn't go back once the defect is undone, but in r²SCAN stays 0.25 eV over where it began.", "At charge 0, in r²SCAN, the highest filled level lies over the conduction edge or within 0.3 eV of it, so in a larger cell the band may take its electrons.", "At charge 0, r²SCAN's search found a way under 0.2 eV high on which it gives electrons to the conduction band.", "At charge 0, the first starts gave no form, so further ones moved metals or an O by 1 to 3 Å, and how fast this one arises is unknown.", "At charge 0, a start in which the vacancy went to another site lay 0.1 eV lower in the search.", "At charge 0, the film doesn't go back once the defect is undone, but in r²SCAN stays 0.09 eV over where it began."], "note_on_the_runs": "A run of rough relaxations has up to four, with the time of all and the steps of the longest.", "run_times": ["rough r²SCAN relaxations of a search, in our DFT code, 63 runs (144 to 145 atoms): 50 to 1,193 s each on 4 vCPUs (AMD EPYC, Intel Xeon).", "relaxations with a learned potential, and not DFT, 2 runs (144 atoms): 7 s each on one shared H100.", "r²SCAN relaxation and single point, in our DFT code, 6 runs (144 to 145 atoms): 116 to 342 s each on 8 vCPUs (AMD EPYC, Intel Xeon).", "single points in HSE06, DD-PBE0, HISS, with the search for lower states, in our DFT code, 4 runs (144 to 145 atoms): 34 to 57 s each on one H100.", "HSE06 relaxation and single point, in our DFT code, 4 runs (144 to 145 atoms): 19 to 22 s each on one H100.", "the molecule O₂ in each method, in our DFT code (2 atoms): 559 s on 8 vCPUs (Intel Xeon).", "r²SCAN force constants by finite differences, in our DFT code (145 atoms): 150 s on 8 vCPUs (AMD EPYC).", "single points in r²SCAN, HSE06, DD-PBE0, HISS, with the search for lower states, in our DFT code (145 atoms): 108 s on one H100.", "single points in HSE06, with the search for lower states, in our DFT code (145 atoms): 38 s on one H100."]}